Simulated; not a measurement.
{"fragment": "SiF3CH3", "formula": "SiCH3F3", "face": "Mo₅Si₃(110)", "about": "Part of a network of reactions for the thermal atomic layer deposition of Mo5Si3 on itself. The slab was cut from the crystal at rev-vdW-DF2's lattice (a = 9.661, c = 4.905 Å), and is 6.8 Å thick, with its lowest 39% of atoms held and Si outermost. In rev-vdW-DF2 it had the lowest surface energy of 18 endings of 3 low-index faces that aren't polar, each in its smallest cell, at chemical potentials midway between those of the film's equilibria with its two neighbouring solids. In rev-vdW-DF2's tests of this slab with Cl, CO and an adatom, a finer k-mesh than the energies' moved an energy of adsorption by up to 0.01 eV (0.7%), a wider cell (where the site was the same) by 0.010 eV (0.5%), and more held layers by 0.11 eV (5.8%), where the percentages are of those energies' mean size.", "method": "Plane-wave PAW DFT. rev-vdW-DF2 made the structures and vibrations, from starts that learned potentials proposed, and r²SCAN+rVV10, optB88-vdW and RPBE are single points on those structures. optB88-vdW is close kin to rev-vdW-DF2, so their agreement shows little, and RPBE has no dispersion, so it binds large fragments too weakly. A star marks what is adsorbed. Each fragment is alone in its cell on a clean face, where a film that grows is crowded and rough. Energies are electronic, with no zero-point energy unless they say so. The slab is Mo30Si24, with its lowest 21 atoms held, in a cell of 1.01 nm² by 25 Å, with a dipole correction. Its k-mesh is 2×2 shifted for structures and 3×3 for energies, which are extrapolated from a Gaussian smearing of 0.2 eV. Each energy had a search for lower electronic states. rev-vdW-DF2's also tested for a magnet, and the other methods have spin only where it found one. Free molecules and solids were relaxed in rev-vdW-DF2 too, in cells and meshes of their own, and each method has one cutoff for them and the slab. Atoms count as bonded within 1.22 times the sum of their covalent radii plus 0.1 Å, and hollows of different stacking aren't told apart. Wavenumbers are with the slab held still, so by the reduced mass the stretch of a bond to one of its atoms is too low, by up to about half where that atom is much the lighter.", "search": "The learned potential PET-MAD relaxed 112 starts, which were made by bringing the free molecule down onto the face, so a form that lies behind a barrier isn't among them. It then tried 96 changes to the lowest. Another learned potential relaxed 144 more starts. DFT relaxed 5 of the proposed structures.", "known_errors": ["Against 9 binding energies of H, O and small molecules on Ru, Rh and Ir, derived from measurements, the mean absolute error was 0.33 eV (29% of the mean size) in rev-vdW-DF2, 0.49 (43%) in r²SCAN+rVV10, 0.33 (29%) in optB88-vdW and 0.29 (25%) in RPBE. In rev-vdW-DF2, all of them were too strong. RPBE's error is mostly that of NH₃ and two alkanes, which it binds too weakly or not at all. In rev-vdW-DF2, 7 differences between them of over 0.2 eV (0.61 on average) were 25% off, and 100% had the right sign. So rev-vdW-DF2 missed our pass mark (0.2 eV and 25%, with differences under 50% off and 85% right in sign). Trends between faces are barely tested. No measured case had a halogen, a precursor or a large ligand, or was on Mo or a compound.", "A random 75 early fragments were searched again, about three times as hard and from another seed. In rev-vdW-DF2 that found a state over 0.1 eV lower (3% of a mean formation energy) in 6 of them, by at most 0.8 eV. The larger ones among them had had about 50 to 65 starts on PET-MAD, where later ones have 112."], "adsorption_energy_eV": {"reaction": "SiF3CH3(g) → SiF3CH3*", "rev-vdW-DF2": -0.31, "r²SCAN+rVV10": -0.34, "optB88-vdW": -0.4, "RPBE": 0.11, "range": "0.51 eV, 176% of their mean size (0.09 eV without RPBE)", "signs": "differ, but only by RPBE's"}, "formation_energy_eV": {"reaction": "CH4(g) + SiH4(g) + 3 HF(g) → SiF3CH3* + 4 H2(g)", "rev-vdW-DF2": -4.17, "r²SCAN+rVV10": -4.46, "optB88-vdW": -4.42, "RPBE": -3.26, "range": "1.20 eV, 29% of their mean size (0.29 eV without RPBE)", "signs": "agree"}, "desorption": {"about": "Whole, by detailed balance with an ideal gas, assuming that every collision sticks with no barrier, on 15 sites a nm². It may react sooner. The adsorbate's atoms vibrate harmonically on a rigid slab, with imaginary modes and those under 50 cm⁻¹ raised to that, which understates the entropy of what is loosely bound.", "°C": [200, 300, 400], "rev-vdW-DF2_zero_point_change_on_adsorbing_eV": 0.01, "free_energy_of_adsorption_at_10_Pa_eV": {"rev-vdW-DF2": [0.83, 1.05, 1.27], "r²SCAN+rVV10": [0.79, 1.01, 1.23], "optB88-vdW": [0.73, 0.95, 1.17]}, "log10_rate_constant_per_s": {"rev-vdW-DF2": [12.7, 13.1, 13.3], "r²SCAN+rVV10": [12.3, 12.8, 13.0], "optB88-vdW": [11.7, 12.3, 12.6], "range": [1.0, 0.8, 0.7]}, "unbound_at_this_structure_or_too_weakly_bound_for_a_rate_in": ["RPBE"]}, "in_rev-vdW-DF2": {"bonded": "no bond to the slab", "bonds_to_the_slab_Å": "none, and the nearest contact is 3.40 Å", "own_bonds_Å": {"C1–H2": 1.1, "C1–H3": 1.1, "C1–H4": 1.1, "C1–Si5": 1.83, "Si5–F6": 1.59, "Si5–F7": 1.59, "Si5–F8": 1.59}, "bader_charge_e": -0.07, "bader_charges_e": {"C1": -0.78, "H2": 0.04, "H3": 0.04, "H4": 0.03, "Si5": 3.17, "F6": -0.86, "F7": -0.84, "F8": -0.86}, "work_function_eV": {"clean": 4.92, "with_it": 4.94}, "largest_move_of_a_slab_atom_Å": 0.0, "wavenumbers_cm-1": "7i 18 23 32 37 53 143 211 213 308 314 364 669 769 770 861 921 938 1260 1398 1399 2939 3013 3036", "poses_and_their_eV_above_it_on_the_structures_mesh": [["no bond to the slab", 0.0], ["no bond to the slab", 0.02]], "structure_Å": "C1 0.00 0.00 3.15; H2 -0.93 -0.35 3.62; H3 0.30 0.95 3.61; H4 -0.21 0.19 2.08; Si5 1.33 -1.25 3.32; F6 0.94 -2.64 2.65; F7 1.67 -1.56 4.84; F8 2.69 -0.78 2.64"}, "run_times": ["a search for a fragment's poses with the learned potential PET-MAD (62 atoms): 639 s on 16 vCPUs (AMD EPYC).", "relaxations with a learned potential, and not DFT (62 atoms): 12 s on one shared H100.", "rev-vdW-DF2 relaxation of a slab, 6 runs (54 to 62 atoms): 20 to 337 s each on 16 vCPUs (AMD EPYC, Intel Xeon).", "rev-vdW-DF2 single point on a slab, with a search for lower electronic states, 3 runs (54 to 62 atoms): 17 to 319 s each on 16 vCPUs (AMD EPYC, Intel Xeon).", "r²SCAN+rVV10 single point on a slab, with a search for lower electronic states, 2 runs (54 to 62 atoms): 51 to 432 s each on 16 vCPUs (AMD EPYC, Intel Xeon).", "optB88-vdW single point on a slab, with a search for lower electronic states, 2 runs (54 to 62 atoms): 35 to 41 s each on 16 vCPUs (AMD EPYC, Intel Xeon).", "RPBE single point on a slab, with a search for lower electronic states, 2 runs (54 to 62 atoms): 26 to 41 s each on 16 vCPUs (AMD EPYC, Intel Xeon).", "rev-vdW-DF2 force constants of an adsorbate by finite differences in the DFT code, 2 runs (62 atoms): 440 to 875 s each on 16 vCPUs (Intel Xeon)."]}